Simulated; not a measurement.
{"formula": "LuO(NO3)", "space_group": "Aem2", "property": "refractive index and optical absorption", "method": {"name": "r²SCAN+rVV10 by independent particles, moved to HSE06's gap, without excitons, local fields, phonons or spin–orbit coupling", "program": "dft", "known_error": "In our tests on 54 crystals with direct gaps over 1.2 eV, it missed the refractive index measured below the gap by 3% on average, while Abbe numbers were about a quarter too high, and absorption near the edge was often only half the measured."}, "notes": ["Local fields would lower the index and the absorption most for light polarised perpendicular to its layers. In our tests on four layered semiconductors, that index less the one within the layers was 0.2 to 0.6 too high, so a large birefringence may be half the real one, and a small one many times too small or of the wrong sign.", "r²SCAN puts lutetium's filled 4f level too high, so it may form the valence top here or mix into it, where a real crystal's doesn't.", "Coordinates of k are in the reciprocal axes of the conventional cell.", "The remaining notes are on the crystal's structure and ground state.", "The gap in r²SCAN+rVV10 is typically 20 to 30% too narrow, by our tests."], "caution": "Some of these results are doubtful; see the notes after them.", "values": {"refractive_index_at_long_wavelengths": 1.83, "electronic_permittivity": 3.35, "refractive_index_at_589_nm": 1.86, "refractive_index_at_589_nm_by_polarisation": {"along a": 1.88, "along b": 1.91, "along c": 1.78}, "birefringence_at_long_wavelengths": 0.12, "birefringence_at_589_nm": 0.131, "abbe_number": 41, "onset_of_direct_absorption_at_1_per_μm_eV": 4.91, "onset_above_band_gap_eV": 0.43, "onset_of_direct_absorption_at_10_per_μm_eV": 5.57, "direct_absorption_at_589_nm_per_μm": 0, "efficiency_of_an_ideal_solar_cell_0.5_μm_thick_by_direct_absorption_percent": 0.0}, "structure": {"cell": {"a": 9.567, "b": 5.317, "c": 5.457}, "sites": [["Lu", "4c", 0.1154, 0.25, 0], ["N", "4c", 0.3419, 0.25, 0.3651], ["O", "4a", 0, 0, 0.241], ["O", "4c", 0.4473, 0.25, 0.48], ["O", "8d", 0.2792, 0.0476, 0.2948]], "relaxed_in": "r²SCAN+rVV10", "starting_structure": "a calculated one, made by putting other elements into a structure from the Materials Project or the Crystallography Open Database and relaxing it with the learned potential PET-OMat"}, "ground_state": {"method": "r²SCAN+rVV10", "program": "dft", "energy_above_hull_meV_per_atom": 36, "magnetic_order": "none"}, "notes_on_the_results": {"notes": ["Every transition is moved up by 1.44 eV, which makes the least direct gap 4.62 eV, as in HSE06. The band gap in HSE06 is 4.48 eV, and without phonons nothing is absorbed between the two.", "The transition across r²SCAN+rVV10's least direct gap, at the zone-boundary point k = (0.5, 0, 1), is forbidden or nearly so: its Kane energy 2|p|²/m is under 0.01 eV. The first transition at that point whose mean Kane energy is 1 eV or more lies 1.50 eV higher.", "Some polarisation reaches 1 per μm at 4.75 eV, and at 5.11 eV all of them do, a spread of 0.37 eV. By axis, it is first reached at 5.11 eV along a, 4.75 eV along b and 5.09 eV along c.", "Up to 12 eV, the mean ε₂, smoothed by 0.1 eV, has peaks of 3.5 at 6.8 eV, 2.3 at 8.7 eV and 3.5 at 10.9 eV.", "Spin–orbit coupling, which is left out, narrows the band gap by 0.06 eV, and may move the onsets by as much.", "The onsets share the error of HSE06's gap. In our tests on crystals other than halides to which it gave 4 to 6 eV, HSE06 missed 14 measured band gaps by 0.4 eV on average, nearly always too narrow, and 28 edges of absorption by as much, either way.", "The remaining notes are on the crystal's structure and ground state.", "The crystal's relaxation moved far from the starting structure.", "The crystal lies 36 meV per atom above another structure of this formula, one built by analogy with a form of YNO₄, in space group Pcca."]}, "run_times": {"this_property": ["HSE06 single point with band energies (12 atoms, 36 k-points, bands at 4 k-points): 14 s on 16 vCPUs (Intel Xeon).", "r²SCAN+rVV10 single point with independent-particle optics (12 atoms, 128 k-points, 97 bands, k·p interpolation between the k-points): 85 s on 4 vCPUs (Intel Xeon).", "r²SCAN+rVV10 single point with independent-particle optics (12 atoms, 128 k-points, 1 k-point for the optics, 29 empty bands): 38 s on 4 vCPUs (Intel Xeon).", "Together these used 12 vCPU-minutes."]}}